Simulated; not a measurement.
{"formula": "TiAuZnAl", "space_group": "Pmmm", "property": "orbital make-up of the electronic states", "method": {"name": "r²SCAN, with Löwdin's projections of the states", "program": "our DFT code", "known_error": "In our tests on 61 crystals, our DFT code and VASP agreed within 0.05 eV on a centre and 1 point on a share nine times in ten, but another choice of orbitals often changes a share by 10 to 60% of itself, and typically moves a centre by 0.1 eV, or by 0.3 for an early metal's d and 0.7 for a metal's p."}, "notes": ["Our DFT code projects the states on free atoms' orbitals, made orthogonal by Löwdin's method, and our own script averages over energy, so counts and shares are approximate.", "A shell's centre is the mean energy of the middle 80% of its filled states, over all its element's atoms, and its marks are the means around their 10% and 90% points. Its count includes its share of the bonds, so a formally empty shell has one too.", "In our tests against measurement (in arXiv:1505.05245 and arXiv:2007.11150), r²SCAN put the d states of Zn and Cd 1.6 to 3.2 eV too high.", "Energies are from the Fermi level, and states are counted down to −12 eV, or −17 for Ti 3d, Zn 3d and Al 3p. A shell may have gaps between its marks, so its centre is a mean and needn't be a level. Weight in a distant band can pull a mark far out, and the centre too.", "Densities of states are of both spins, and are converged to about 5%, except beside narrow peaks and in dips. Those at the Fermi level are averaged over about 0.1 eV, so beside a steep edge they take in its tail.", "The rest of the states lies in shells that aren't named, such as most elements' outer s, or in no orbital, as between the atoms. Most metals' empty p shells aren't projected on, so their neighbours' counts and shares take in part of that weight.", "These states are calculated without spin–orbit coupling, which would split Au 5d."], "caution": "The crystal's structure or ground state is in some doubt; see the notes after the results.", "structure": {"cell": {"a": 3.897, "b": 4, "c": 4.011}, "sites": [["Ti", "1a", 0, 0, 0], ["Au", "1g", 0, 0.5, 0.5], ["Zn", "1f", 0.5, 0.5, 0], ["Al", "1d", 0.5, 0, 0.5]], "relaxed_in": "r²SCAN", "starting_structure": "a calculated one from the Alexandria database"}, "values": {"filled_shells": {"Ti 3d": {"electrons_per_atom": 3.1, "centre_eV": -1.47, "lower_mark_eV": -5.6, "upper_mark_eV": -0.2}, "Au 5d": {"electrons_per_atom": 9.6, "centre_eV": -5.38, "lower_mark_eV": -6.7, "upper_mark_eV": -3.7}, "Zn 3d": {"electrons_per_atom": 9.9, "centre_eV": -7.39, "lower_mark_eV": -7.7, "upper_mark_eV": -6.6}, "Al 3p": {"electrons_per_atom": 2.7, "centre_eV": -3.47, "lower_mark_eV": -7.4, "upper_mark_eV": -0.6}}, "states_at_the_fermi_level_per_eV_per_atom": 0.47, "mean_states_per_eV_per_atom_in_ranges_from_the_fermi_level": {"−1.5 to 0 eV": 0.63, "−0.3 to 0 eV": 0.57, "0 to 0.3 eV": 0.37, "0 to 1.5 eV": 0.49}, "shares_at_the_fermi_level_percent": {"Ti 3d": 68, "Al 3p": 10, "Au 5d": 6, "Zn 3d": 1, "the rest": 16}, "states_at_the_fermi_level_per_eV_per_atom_of_its_element": {"Ti 3d": 1.28, "Au 5d": 0.11, "Zn 3d": 0.013, "Al 3p": 0.19}}, "ground_state": {"method": "r²SCAN", "program": "our DFT code", "energy_above_hull_meV_per_atom": 28, "magnetic_order": "antiferromagnetic"}, "notes_on_the_results": {"notes": ["Within 1.5 eV of the Fermi level the density of states, per eV and atom and averaged over about 0.1 eV, is highest (1.13) at the upper end of that range. Within 1.5 eV of the Fermi level it is lowest (0.33) at +0.25 eV.", "The remaining notes are on the crystal's structure and ground state.", "Only some starts reach its moments, and DFT often gives such a metal moments that the real one lacks, so this one's may not be real."]}, "run_times": {"this_property": ["Our DFT code, r²SCAN single point with density of states (8 atoms, 405 k-points, 2,448-point k-mesh for the density of states, spin-polarised): 28 s on 16 vCPUs (AMD EPYC)."]}}